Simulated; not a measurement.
{"formula": "ZrVSi2O7", "space_group": "C2", "property": "band gap", "method": {"name": "HSE06, without phonons or spin–orbit coupling", "program": "dft", "known_error": "In our tests on seven magnetic oxides of Ti or V, HSE06's gap was 0.9 to 2.2 eV wider than the measured one."}, "notes": ["Whether the gap is direct is judged in the zone of the magnetic cell, which is twice as large as the crystal's primitive cell and folds its bands.", "Excitations within a partly filled d shell can absorb light far below this gap.", "The remaining notes are on the crystal's structure and ground state.", "r²SCAN+U can choose the wrong magnetic order, or give one to a crystal that really has none."], "values": {"band_gap_eV": 3.07, "gap_type": "indirect, but nearly direct", "least_direct_gap_eV": 3.09, "sizes_of_the_largest_moments_within_atomic_spheres_μB": {"V": 2.27}}, "structure": {"cell": {"a": 6.561, "b": 8.528, "c": 4.719, "beta": 102.06}, "sites": [["Zr", "2a", 0, 0, 0], ["V", "2a", 0, 0.3752, 0], ["Si", "4c", 0.222, 0.6867, 0.4086], ["O", "2b", 0, 0.6827, 0.5], ["O", "4c", 0.112, 0.1853, 0.2823], ["O", "4c", 0.227, 0.8448, 0.2134], ["O", "4c", 0.2462, 0.5317, 0.2172]], "relaxed_in": "r²SCAN+U (U = 1 eV on V)", "starting_structure": "a calculated one from the Open Quantum Materials Database"}, "ground_state": {"method": "r²SCAN+U", "program": "dft", "energy_above_hull_meV_per_atom": 53, "band_gap_eV": 2.1, "magnetic_order": "antiferromagnetic"}, "run_times": {"this_property": ["HSE06 single point with band energies (22 atoms, 36 k-points, bands at 5 k-points, spin-polarised): 97 s on 16 vCPUs (AMD EPYC)."]}}